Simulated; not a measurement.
{"formula": "Fe7Pt", "space_group": "Im-3m", "property": "magnetic moments under pressure", "method": {"name": "r²SCAN, from cells of slightly less and more volume with the shape and atoms relaxed, at 0 K", "program": "dft", "known_error": "In our tests of r²SCAN on three strongly magnetic metals, the net moment's fall with pressure was within 12% of the measured one in two of them, but three times too small in YFe₂, and in 29 crystals whose d ln m/d ln V was 1 or more, another meta-GGA found no magnetic order in half, and typically differed by a factor of two in the rest."}, "notes": ["The values leave out spin–orbit coupling.", "The remaining notes are on the crystal's structure and ground state.", "r²SCAN puts the magnetic metals Cr, Fe and Co too low in energy beside many of their compounds, so one that has been made can seem unstable, most of all where that element is among its competing phases.", "r²SCAN can give a metal moments that are too large, or that the real one lacks, and can choose the wrong order."], "structure": {"cell": {"a": 5.827}, "sites": [["Fe", "6b", 0, 0.5, 0.5], ["Fe", "8c", 0.25, 0.25, 0.25], ["Pt", "2a", 0, 0, 0]], "relaxed_in": "r²SCAN", "starting_structure": "a calculated one, made by putting other elements into a structure from the Materials Project or the Crystallography Open Database and relaxing it with the learned potential PET-OMat"}, "values": {"log_moment_slope_with_log_volume": 0.4, "hydrostatic_bulk_modulus_GPa": 194}, "ground_state": {"method": "r²SCAN", "program": "dft", "energy_above_hull_meV_per_atom": 9, "magnetic_order": "ferromagnetic"}, "notes_on_the_results": {"notes": ["With 2% less and more volume (steps of 0.02 in ln V), and the shape and atoms relaxed, in the same magnetic order, the pressure changes by +4.10 and −3.67 GPa, which is a bulk modulus of 194 GPa.", "The integral of the spin density's size, which is 2.74 μB per atom, changes by −0.77% when squeezed and by +0.83% when stretched, so d ln m/d ln V is 0.40. The net moment changes by −0.095 and +0.110 μB per formula unit.", "The remaining notes are on the crystal's structure and ground state.", "Another structure of this formula, one from our own calculations in space group Cmmm, lies 5 meV per atom below the crystal."]}, "run_times": {"this_property": ["r²SCAN relaxation in a fixed cell, 3 runs (8 atoms, 10×10×10 k-mesh, spin-polarised, 1 step): 8 to 9 s each on 16 vCPUs (AMD EPYC), summing to 25 s."]}}